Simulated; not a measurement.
{"material": "amorphous Fe₈₂B₁₂Co₆", "nominal_atomic_percent": {"B": 12.0, "Co": 6.0, "Fe": 82.0}, "how_its_cells_were_made": "The learned potential PET-OMat-S 1.0 cooled 4 melts of about 100 atoms (starting temperature 2600 to 2700 K) at 71 to 74 K/ps, with its pressure corrected to DFT's, to 45% of their starting temperature, and then to 300 K in a few ps. VASP, in r²SCAN at one k-point, with collinear spin from a ferromagnetic start, then relaxed each glass's atoms and volume at 0 K. So fast a quench leaves more disorder than a real glass has, and the composition may really crystallise or unmix.", "cell": "Number 2 of 4. One cell's values scatter about the glass's.", "atoms_in_the_cell": {"B": 12, "Co": 6, "Fe": 82}, "structure": {"method": "A learned potential's quench, relaxed in r²SCAN by VASP.", "cubic_cell_side_angstrom": 10.379, "positions_angstrom": {"B": [[1.45, 3.2, 0.14], [8.86, 3.13, 7.42], [2.44, 2.99, 3.76], [0.1, 6.08, 2.87], [7.79, 0.08, 5.77], [0.39, 8.91, 6.22], [6.26, 4.63, 8.78], [6.89, 5.36, 1.76], [5.22, 0.92, 7.48], [9.63, 3.22, 4.64], [2.39, 7.16, 9.18], [2.83, 6.09, 7.86]], "Co": [[3.56, 6.47, 5.89], [6.22, 0.66, 9.52], [5.94, 3.96, 0.37], [8.07, 8.51, 2.91], [2.33, 1.13, 0.69], [2.96, 3.76, 1.76]], "Fe": [[0.78, 4.43, 3.99], [6.72, 6.53, 3.6], [2.0, 8.02, 7.07], [6.13, 6.51, 7.64], [6.55, 3.48, 2.63], [10.24, 3.8, 9.11], [7.62, 0.49, 3.72], [2.31, 8.96, 2.1], [4.72, 5.38, 1.85], [9.62, 9.71, 4.62], [9.32, 6.88, 4.34], [2.15, 4.11, 8.23], [0.91, 1.8, 4.56], [3.97, 0.57, 9.23], [7.05, 6.09, 10.09], [9.48, 4.6, 6.12], [1.28, 0.3, 6.94], [3.67, 7.46, 0.59], [9.16, 2.3, 2.88], [0.25, 4.66, 1.31], [6.36, 9.42, 7.54], [6.05, 8.44, 9.69], [2.05, 6.32, 2.18], [3.5, 3.12, 9.9], [4.88, 1.87, 1.04], [0.68, 2.87, 6.75], [8.96, 10.38, 1.77], [8.13, 7.74, 8.32], [5.76, 0.15, 5.48], [7.28, 1.48, 7.25], [5.36, 7.84, 5.62], [8.64, 6.45, 1.85], [8.39, 5.23, 8.19], [2.14, 5.31, 10.32], [1.4, 5.52, 6.15], [1.05, 2.61, 2.21], [0.66, 0.36, 2.57], [9.04, 9.74, 7.1], [9.68, 1.39, 8.25], [8.37, 4.08, 0.85], [6.72, 9.92, 1.26], [2.46, 9.23, 9.54], [0.41, 9.94, 0.29], [4.38, 9.74, 1.25], [3.8, 9.42, 4.3], [7.58, 6.01, 5.78], [9.8, 7.19, 6.58], [4.44, 5.7, 9.51], [0.67, 6.13, 8.32], [3.74, 9.82, 6.87], [6.88, 3.96, 6.95], [7.59, 8.46, 5.36], [1.51, 1.64, 9.01], [6.15, 7.46, 1.47], [5.22, 2.55, 5.97], [1.59, 9.78, 4.66], [8.38, 10.28, 9.52], [5.91, 9.0, 3.42], [7.79, 2.89, 9.22], [0.05, 8.34, 2.53], [5.41, 2.69, 8.62], [3.01, 1.04, 2.87], [9.21, 1.58, 5.77], [4.15, 7.27, 3.29], [4.47, 3.16, 3.61], [4.2, 7.84, 8.21], [5.4, 1.02, 3.25], [8.61, 8.29, 0.4], [4.42, 4.63, 7.37], [5.39, 5.03, 5.0], [0.97, 7.52, 0.37], [0.07, 8.64, 8.66], [9.94, 1.93, 0.36], [8.65, 4.7, 3.44], [3.08, 5.16, 3.92], [7.44, 1.79, 1.04], [9.54, 6.15, 10.04], [1.47, 7.34, 4.43], [2.92, 3.64, 5.7], [3.27, 1.3, 5.16], [3.29, 2.04, 7.47], [7.38, 3.0, 4.83]]}}, "density": {"method": "The volume that VASP's r²SCAN gave after the learned potential's quench.", "known_error": "Against 31 measured amorphous metals it was 3% high on average, and its root-mean-square error in a change was 9%.", "g_per_cm3": 7.52}}